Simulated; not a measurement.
{"formula": "RhPt4Cu4", "space_group": "I4/mmm", "property": "optical response and colour of a metal", "method": {"name": "r²SCAN", "program": "dft", "known_error": "In our tests on 21 metals, its reflectance near 633 nm missed the measured one by 4 percentage points in the median, but by 19 to 28 in copper, TiN and AuAl₂, and in an earlier test by 38 in VN."}, "notes": ["The spectrum is that of independent particles, without local fields or spin–orbit coupling. The free electrons' damping isn't calculated, but taken as 0.1 eV. The transitions between bands are smeared by 0.1 eV, and their lifetimes, which would smooth peaks and dips, are left out.", "A reflectance is a flat surface's at normal incidence, and the colour is that of its mirror reflection in daylight. They and ε are means over polarisations. The film is free-standing and has that mean ε, and the sunlight is AM1.5G. The sphere is far smaller than the wavelength, and a value for a range is a mean over photon energy.", "r²SCAN puts the filled d bands of Cu too high, so any transitions from them begin too low, in a true metal by some tenths of an eV.", "The lowest plasmon is taken as the first energy at which ε₁ rises through zero with an ε₂ under 2, or under 5 if that zero is sharp."], "values": {"unscreened_plasma_energy_of_free_electrons_eV": 5.11, "least_unscreened_plasma_energy_over_polarisations_eV": 4.69, "polarisation_of_plasmon_and_onset": "along c", "lowest_plasmon_eV": null, "interband_onset_eV": null, "reflectance_percent": {"450 nm": 59, "550 nm": 69, "633 nm": 74, "650 nm": 74}, "permittivity_at_633_nm": {"ε1": -17, "ε2": 18}, "interband_ε2": {"0.5 eV": 142, "0.75 eV": 95, "1 eV": 61, "1.25 eV": 41, "1.5 eV": 29, "2 eV": 17, "3 eV": 12, "5 eV": 5.1}, "plasmonic_quality_−ε1/ε2_at_633_nm": 0.97, "colour_CIELAB": {"L*": 86, "a*": 1, "b*": 9, "C*": 9}, "sunlight_absorbed_by_an_opaque_piece_percent": 26, "daylight_through_a_10_nm_film_percent": 26, "width_of_hyperbolic_range_eV": 0.0, "absorption_of_a_small_sphere_in_water_um2_per_um3": {"400 to 700 nm": 16, "700 to 1350 nm": 2.5}, "mean_interband_ε2_from_800_to_2500_nm": 69}, "structure": {"cell": {"a": 8.015, "c": 3.82}, "sites": [["Rh", "2a", 0, 0, 0], ["Pt", "8h", 0.3316, 0.3316, 0], ["Cu", "8i", 0.3396, 0, 0]], "relaxed_in": "r²SCAN", "starting_structure": "a calculated one from the Alexandria database"}, "ground_state": {"method": "r²SCAN", "program": "dft", "energy_above_hull_meV_per_atom": 94, "magnetic_order": "none"}, "notes_on_the_results": {"notes": ["The free electrons' plasma energy is 5.11 eV (4.7 across c and 5.8 along c). The plasmon is given for light polarised along c, where the crystal conducts best. That polarisation's ε₁ first rises through zero at 6.19 eV, but with an ε₂ of 4.0 that is too damped to count as a plasmon. With such a loss a zero counts only if its width is under a fifth of its energy, and this one's width is 2.97 eV. That polarisation has no plasmon up to 24 eV.", "For light polarised along c, the ε₂ of the transitions between bands is already over 1 at 0.3 eV, the lowest energy that is looked at, so no onset is given.", "At 633 nm, depending on the polarisation, it reflects 72% across c and 77% along c, a contrast of 5 points.", "The absorption of a small sphere of it in water has no strong, clear peak between 0.5 and 5 eV, but rises to 97 μm² per μm³ by 5 eV. The sphere's plasmon needs ε₁ near −3.5 and a small ε₂.", "From 6.20 eV to 6.58 eV, ε₁ is negative for one polarisation and positive for another, and that is the widest of several such stretches. But to count as hyperbolic it has to be larger in size than ε₂ in both, and no such range is 0.05 eV wide. Within that stretch it comes nearest at 6.48 eV, where ε is −1.0 + 4.7i across c and 0.34 + 4.6i along c."]}, "run_times": {"this_property": ["r²SCAN single point with independent-particle optics (9 atoms, 648 k-points, 150 bands, k·p interpolation between the k-points): 2.6 min on 4 vCPUs (Intel Xeon)."]}}